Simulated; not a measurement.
{"formula": "SrMnBi2", "space_group": "I4/mmm", "property": "Bader charges", "method": {"name": "r²SCAN+rVV10, with Bader's analysis of the density", "program": "our DFT code", "known_error": "In our tests on over 100 crystals, our DFT code's and VASP's mean charges of an element differed by 0.01 e in the median, and by about 0.3 e at most, in perchlorates, where our DFT code's match a calculation with all the electrons."}, "notes": ["Sites are numbered by element in the order of the structure's list, and are given only where an element's atoms differ by 0.05 e or more.", "A Bader charge is not an oxidation state: in a salt it's usually smaller, and in an alloy it also counts how the atoms share the space.", "Our own script averages the atoms' charges, and gives any maximum of the density on a bond between two like atoms of a non-metal or metalloid to those atoms.", "Electrons between the atoms, as in an electride, count as an atom's unless the density has a maximum there.", "The values leave out spin–orbit coupling.", "The remaining notes are on the crystal's structure and ground state.", "A real form can lie above another if it is made at high pressure or temperature. DFT can also misrank two forms, as r²SCAN puts rutile above anatase, and hcp Co above bcc.", "r²SCAN+rVV10 can give a metal moments that are too large, or that the real one lacks, and can choose the wrong order."], "caution": "The crystal's structure or ground state is in some doubt; see the notes after the results.", "values": {"mean_charges_e": {"Sr": 1.39, "Mn": 0.57, "Bi": -0.98}, "charges_of_unlike_sites_e": {"Bi1": -0.63, "Bi2": -1.32}, "mean_basin_volumes_Å3": {"Sr": 20.9, "Mn": 17.5, "Bi": 40.6}}, "structure": {"cell": {"a": 4.54, "c": 23.213}, "sites": [["Sr", "4e", 0, 0, 0.1147], ["Mn", "4d", 0, 0.5, 0.25], ["Bi", "4c", 0, 0.5, 0], ["Bi", "4e", 0, 0, 0.3243]], "relaxed_in": "r²SCAN+rVV10", "starting_structure": "a measured one from the Crystallography Open Database"}, "ground_state": {"method": "r²SCAN+rVV10", "program": "our DFT code", "energy_above_hull_meV_per_atom": 12, "magnetic_order": "antiferromagnetic"}, "notes_on_the_results": {"notes": ["The remaining notes are on the crystal's structure and ground state.", "The crystal lies 12 meV per atom above another structure of this formula, one from the Materials Project in space group I4/mmm too but with its atoms arranged differently."]}, "run_times": {"this_property": ["Our DFT code, r²SCAN+rVV10 single point with Bader charges (8 atoms, 512 k-points, spin-polarised): 37 s on 16 vCPUs (AMD EPYC)."]}}